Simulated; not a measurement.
{"formula": "CeAl2", "space_group": "Fd-3m", "property": "relaxed structure and ground state", "method": {"name": "AM05", "program": "VASP 6.6.1", "in_general": "The crystal is relaxed with density functional theory in VASP, a plane-wave PAW code, using AM05, a GGA functional, with spin. DFT starts from a learned potential's guess (PET-MAD or PET-OMat) where that lies near the starting structure, and from the starting structure too where the guess goes far. A few collinear magnetic orders are tried wherever a moment survives, and the relaxation keeps the starting symmetry unless such an order lowers it. All this is at 0 K, for perfectly ordered crystals, without zero-point energy, spin–orbit coupling, a Hubbard U or long-range dispersion forces. VASP gives the energies, forces and stresses, and our own optimiser moves the atoms and the cell, with the stress corrected for the finite cutoff."}, "notes": ["Ce's 4f electrons are in the valence. Functionals often place such levels poorly, and we haven't tested AM05 on them."], "caution": "Some of these results are doubtful; see the notes after them.", "values": {"volume_Å3_per_atom": 20.29, "density_g_per_cm3": 5.3, "formation_energy_eV_per_atom": -0.426, "band_gap_eV": 0.0, "magnetic_order": "ferromagnetic", "net_spin_moment_μB_per_formula_unit": 0.78, "largest_atomic_spin_moment_μB": 0.63}, "structure": {"origin_choice": 2, "cell": {"a": 7.867}, "sites": [["Ce", "8a", 0.125, 0.125, 0.125], ["Al", "16d", 0.5, 0.5, 0.5]], "relaxed_in": "AM05", "starting_structure": "a measured one from the Crystallography Open Database", "before_relaxation": {"space_group": "Fd-3m", "origin_choice": 2, "cell": {"a": 8.05}, "sites": [["Ce", "8a", 0.125, 0.125, 0.125], ["Al", "16d", 0.5, 0.5, 0.5]]}}, "measured": ["Measured at an unlisted temperature: a = 8.050 Å (Lees and Coles, Journal of Magnetism and Magnetic Materials 116, 386, 1992; COD 1540243). The relaxed volume is 6.7% smaller."], "notes_on_the_results": {"notes": ["Relaxed CeAl₂: space group Fd-3m, 6 atoms in the primitive cell, 20.29 Å³ per atom, 5.30 g/cm³", "Neighbours: Ce has 12 Al at 3.26 Å and 4 Ce at 3.41 Å. Al has 6 Al at 2.78 Å and 6 Ce at 3.26 Å [icosahedron].", "Formation energy: −0.426 eV per atom, from fcc Ce (space group Fm-3m) and fcc Al (space group Fm-3m).", "Magnetism: ferromagnetic, with a net moment of 0.78 μB per formula unit (μ₀M = 0.148 T). The moments within atomic spheres, whose radii are about 0.4 of each atom's shortest bond and so grow with it, are Ce 0.63 μB. DFT often gives a metal weak moments that the real one lacks, so these may not be real.", "This is the lowest state found from seven collinear starts. On the structure relaxed from parallel spins, rougher runs with fewer k-points give the states these energies in meV per Ce, by the share of Ce–Ce pairs that are opposed: parallel, 0; none at 3.41 Å and half at 5.56 Å (0.3 μB on only half of the Ce), +6.9; 1/4 at 3.41 Å and half at 5.56 Å (0.3 μB on Ce), +9.3; no moments, +9.6. With the full k-points, and relaxed only where that promised a gain, the best other state lies 10.6 meV per Ce higher. The list leaves out further states, from +9.7 up.", "Band gap (AM05): none, so it is a metal. The density of states at the Fermi level, averaged over about 0.1 eV, is 1.90 per eV per atom. Its spin polarisation is 49%, in favour of the majority spin."]}, "run_times": {"this_calculation": ["VASP, AM05 single point, 10 runs: from 9 s (6 atoms, 6×6×6 k-mesh, light settings) to 91 s (12 atoms, 108 k-points, spin-polarised, light settings) on 16 vCPUs, summing to 6.0 min.", "VASP, AM05 single point, 2 runs (24 atoms, spin-polarised): 5.1 min (64 k-points, light settings) and 7.1 min (108 k-points) on 32 vCPUs (AMD EPYC).", "The learned potential PET-OMat, finite-difference Hessian to precondition DFT's relaxation (6 atoms): 9 s on 4 vCPUs (AMD EPYC).", "VASP, AM05 relaxation (6 atoms, 6×6×6 k-mesh, spin-polarised, 3 steps): 84 s on 16 vCPUs (AMD EPYC).", "VASP, AM05 single point with band energies (6 atoms, 432 k-points, bands at 45 k-points, spin-polarised): 46 s on 16 vCPUs (Intel Xeon).", "Together these used 8.7 vCPU-hours."]}}